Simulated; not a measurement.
{"film": "amorphous InGaZnO₄", "defect": "an oxygen vacancy", "series": "Oxygen vacancies in amorphous InGaZnO₄, from site to site", "method": "Plane-wave PAW DFT in our DFT code, at the one k-point (¼, ¼, ¼) and at the film's own fixed lattice. r²SCAN found the structures, with the middle of a smooth cutoff at 330 eV in the searches and then at 540 eV. HSE06, DD-PBE0 and HISS are single points at those structures, at 510 eV. DD-PBE0 has 1/ε∞ = 0.276 of exact exchange, by the film's calculated ε∞, and HISS is a double range-separated hybrid. An even number of electrons was relaxed without spin, and then tested for a lower magnetic state in r²SCAN, but in the hybrids only at saddles with a narrow gap. \"HSE06, relaxed\" is no single point, but has each structure converged again in HSE06. At each charge DFT relaxed starting structures about the site, and for a full shell that stayed there a learned potential proposed more. The lowest form at the site was taken, which needn't be the lowest in the cell. Where hops were searched, it then settled, step by step, into any lower minimum that it reaches with its electrons kept, either over less than 0.2 eV or, if that minimum is no hop away, by a way no higher than its lowest hop. Values are for the settled form unless they say otherwise. A vacancy lies at that O site of the perfect film which is left over when all O are matched to those by the least movement, so it can move while trapped electrons stay on some of the same metals. An ionised one often settles at another site, and its main level then includes that move. Annealing, which wasn't done, would let an ionised one find lower sites and the glass close up further about it, and so raise its levels. A formation energy has the Fermi level at the conduction edge, counts O from ½O₂ and H from ½H₂ at rest, and has Kumagai and Oba's correction for a charge's images. A level (q/q′) is the Fermi level at which those charges tie. Levels are counted from the same method's conduction edge in the perfect cell, with its atoms at rest, so a negative one is in the gap and a positive one in the band. That edge is at Γ, from a 2×2×2 mesh. Electrons that spread over more than a quarter of the atoms are the band's, and give no value. Atoms' shares and charges, lengths and harmonic wavenumbers are r²SCAN's. A free energy adds the ideal gas and three modes for each atom that comes or goes, and no other change in the film's vibrations or edges. To see whether the glass itself had relaxed, each full shell's form was undone, with any missing O put back in the best of up to 25 holes. A form one hop away wasn't, and may include such a gain. It's the end of one of the lowest few hops, and others may end lower. In, Ga and Zn count as bonded to O within 2.65, 2.35 and 2.5 Å, and to H within 2.45, 2.2 and 2.25. A bond to O is broken or made if it passes that by 0.15 Å on both sides. Coordinates are in Å from the O, the vacant site, the H or the middle of two H.", "film's_making": "The film is modelled by 8 cubic, periodic and stoichiometric cells of 168 atoms, with no surface and no hydrogen of their own. A learned potential cooled each from a melt, at 10 K/ps from 1,900 to 700 K, at no pressure. r²SCAN relaxed the cells to zero pressure, though a cube keeps a shear stress of about 1 GPa, and aged them: it put a vacancy (neutral, and +2) or a proton at each O, or a hydride beside each metal atom, relaxed, undid that and relaxed again, and kept any form that was over 0.04 eV lower with no O–O or metal–metal bond. A wider search can still find lower ones. A sputtered or ALD film isn't made so, and its structure may differ.", "known_errors": "At 34 sites r²SCAN's search was repeated with twice the effort and another seed. Of their 60 forms, 49 kept their energy within 0.05 eV. Seven came out lower, by up to 0.4 eV (about 30% of r²SCAN's gap), and four higher, by up to 0.75. Forms in five compositions were relaxed again in cells eight times as large, in r²SCAN at the lower cutoff and with no new search. Some bare vacancies then gave their electrons to the band, and fell by 0.4 to 1.5 eV (30% of r²SCAN's gap or more), so the small cell can hold forms that a film wouldn't. They were all three neutral ones whose filled level lay within 0.3 eV of the conduction edge, three of 13 from there to 0.7, and seven of nine at +1 within 0.6, but none of 13 deeper forms. With electrons kept at the defect, 39 levels moved by 0.05 eV (root mean square; 4% of that gap), and 81 formation energies by 0.06, but 20 others, in which more than five atoms move over 0.5 Å, by 0.18 (15%). At the same structures, 16 r²SCAN levels differed in VASP by 0.04 eV, and 40 formation energies by 0.07 (root mean squares; 3 and 5% of the gap). From each method's conduction edge, 29 levels lay on average 0.57 eV higher in r²SCAN than in the RPA with G₀W₀'s edge, and 0.40 higher in HSE06 (19 and 14% of G₀W₀'s gap). DD-PBE0's and HISS's differed from the RPA's by 2 and 5% of it (root mean squares), though their gaps are 17% wider. Where the ionised vacancy barely stays at its site, how far it settles depends on the search. ", "lab_check": "We found no measured thermodynamic level or formation energy of this defect in an amorphous film, so those and their trends with composition are unchecked. In crystalline ZnO, each method makes the vacancy deep, with no stable +1 charge, as is observed. Its filled level's depth there was 32% (1.0 eV) less than its absorption peak's energy in HSE06, which misses our bar of 0.8 eV, and 9 to 11% less in DD-PBE0 and HISS. With no bar set, 53 neutral vacancies' filled levels in amorphous InGaZnO₄ were compared with the mean optical depths of states in two sorts of transistor, which were put down to vacancies only by comparison with DFT. On average HSE06's were 17 and 31% too shallow, DD-PBE0's 36 and 13% too deep, and HISS's within 15%. HSE06's gap of amorphous InGaZnO₄ is 21% under measured ones, and DD-PBE0's and HISS's are 8 to 9% over.", "cell": {"atoms": "In24 Ga24 Zn24 O96", "side_Å": 12.85, "film's_density_g/cm³": 5.84}, "site": "cell 7, site 153 (InGaZn), an O that was chosen at random, apart from its cell's others", "that_O_in_the_perfect_film": {"its_metals_(and_how_many_O_each_has)": "Ga at 1.81 Å (4 O), Zn at 2.00 Å (4 O), In at 2.10 Å (5 O)", "Bader_charge_e": -1.3, "electron's_potential_energy_over_the_mean_at_O_eV": 0.12, "atoms_within_3.5_Å_xyz": "O 0.00 0.00 0.00; Ga -0.81 1.62 0.06; Zn -0.56 -1.16 -1.53; In -0.06 -1.52 1.45; Zn 1.83 1.62 0.79; O -1.02 -2.60 -0.11; O 0.64 2.70 -0.40; O 1.02 1.09 2.43; O 1.20 -1.75 -1.90; Zn 2.42 -0.34 -1.69; O -2.00 1.92 -1.29; O -2.13 -1.13 1.97; O -1.91 2.04 1.47; O 3.19 0.75 -0.24; O 1.88 -1.78 2.14; O -1.69 -0.37 -2.96; O 1.32 0.83 -3.07"}, "cell's_gap_eV": {"r²SCAN": 1.25, "HSE06": 2.35, "DD-PBE0": 3.3, "HISS": 3.25, "HSE06, relaxed": 2.42}, "calculated_static_permittivity_in_the_correction": 13.1, "charges": [{"charge": "+2", "starting_structures": "29, of which 2 went to another place or bonding", "film's_change": {"furthest_move": "O by 1.76 Å", "move_over_0.5_Å": "10 O, 1 Ga, 2 Zn and 1 In", "bonds_broken": "5 In–O, 1 Ga–O and 5 Zn–O", "bonds_made": "3 In–O, 2 Ga–O and 3 Zn–O"}, "atoms_within_3.5_Å_xyz": "O -0.93 0.60 1.60; In -0.16 -1.40 1.55; Zn -0.58 -1.37 -1.64; Ga -0.76 2.15 0.61; O 1.24 -1.74 -1.37; O -1.08 -2.33 -0.06; O 0.75 2.61 -0.36; Zn 2.49 -0.35 -1.47; Zn 2.12 1.89 0.83; O 1.88 -1.41 1.83; O -2.08 2.32 -0.61; O 1.22 0.74 -2.89; O -1.68 -0.53 -2.87; O 3.34 0.85 -0.21", "formation_energy_eV": {"r²SCAN": 3.18, "HSE06": 3.35, "DD-PBE0": 4.18, "HISS": 4.29, "HSE06, relaxed": 3.45}, "of_which_the_images'_correction_in_r²SCAN_eV": 0.33, "a_lower_form_one_hop_away": {"hop": "the vacancy moves", "barrier_in_r²SCAN_eV": 1.1, "formation_energy_eV": {"r²SCAN": 3.05, "HSE06": 3.18, "DD-PBE0": 3.99, "HISS": 4.03, "HSE06, relaxed": 3.27}}}, {"charge": "+1", "starting_structures": "5, of which 1 gave electrons to the conduction band", "trapped_electrons": {"of_the_highest_filled_level": "Ga with 3 O has 28% (and gains 0.51 e), In with 4 O has 7% (and gains 0.14 e), Zn with 3 O has 7% (and gains 0.10 e)", "closest_of_those_metals": "In–Zn at 3.13 Å, against 3.04 in the perfect film"}, "film's_change": {"furthest_move": "O by 0.74 Å", "move_over_0.5_Å": "2 O and 1 Zn", "bonds_broken": "1 Zn–O", "bonds_made": "1 In–O and 1 Zn–O"}, "trapped_electrons'_Kohn–Sham_level_eV": {"r²SCAN": -0.78, "HSE06": -1.39, "DD-PBE0": -2.27, "HISS": -2.02, "HSE06, relaxed": -1.36}, "formation_energy_eV": {"r²SCAN": 4.07, "HSE06": 4.18, "DD-PBE0": 4.65, "HISS": 5.01, "HSE06, relaxed": 4.24}, "of_which_the_images'_correction_in_r²SCAN_eV": 0.11}, {"charge": "0", "starting_structures": "38, of which 9 gave electrons to the conduction band", "trapped_electrons": {"of_the_highest_filled_level": "Ga with 3 O has 17% (and gains 0.61 e), In with 3 O has 15% (and gains 0.57 e)", "closest_of_those_metals": "Ga–In at 2.64 Å, against 3.52 in the perfect film"}, "film's_change": {"furthest_move": "In by 0.75 Å", "move_over_0.5_Å": "1 In, 3 O and 2 Zn", "bonds_broken": "1 In–O and 2 Zn–O", "bonds_made": "1 In–O and 2 Zn–O"}, "atoms_within_3.5_Å_xyz": "In 0.06 -0.98 0.95; Ga -0.73 1.41 0.12; Zn -0.67 -1.41 -1.72; O 1.19 -1.65 -1.37; O -1.04 -2.50 -0.14; O 0.63 2.63 -0.39; Zn 2.00 1.83 0.77; O 1.15 1.13 2.32; Zn 2.42 -0.27 -1.73; O -2.04 1.91 -1.08; O -1.95 -1.24 2.00; O -1.78 1.96 1.58; O 1.72 -1.74 1.99; O 3.26 0.80 -0.30; O 1.25 0.83 -3.11; O -1.68 -0.50 -2.98", "trapped_electrons'_Kohn–Sham_level_eV": {"r²SCAN": -1.09, "HSE06": -1.82, "DD-PBE0": -2.7, "HISS": -2.46, "HSE06, relaxed": -1.86}, "formation_energy_eV": {"r²SCAN": 3.53, "HSE06": 3.34, "DD-PBE0": 3.4, "HISS": 3.78, "HSE06, relaxed": 3.36}}], "level_(+2/0)_from_the_conduction_edge_eV": {"r²SCAN": 0.17, "HSE06": 0.0, "DD-PBE0": -0.39, "HISS": -0.25, "HSE06, relaxed": -0.05}, "that_level_with_the_lower_forms_one_hop_away_eV": {"r²SCAN": 0.24, "HSE06": 0.08, "DD-PBE0": -0.3, "HISS": -0.12, "HSE06, relaxed": 0.04}, "stable_charge_at_the_conduction_edge,_before_any_hop": {"r²SCAN": "+2", "HSE06": "0", "DD-PBE0": "0", "HISS": "0", "HSE06, relaxed": "0"}, "those_methods_agree_on_it": false, "levels_with_every_charge_at_the_chosen_site_eV": {"(+2/+1)": {"r²SCAN": 0.89, "HSE06": 0.84, "DD-PBE0": 0.47, "HISS": 0.72, "HSE06, relaxed": 0.79}, "(+1/0)": {"r²SCAN": -0.54, "HSE06": -0.84, "DD-PBE0": -1.25, "HISS": -1.23, "HSE06, relaxed": -0.88}}, "correlation_energy_U_there,_the_second_electron's_level_less_the_first's_eV": {"r²SCAN": -1.42, "HSE06": -1.68, "DD-PBE0": -1.72, "HISS": -1.94, "HSE06, relaxed": -1.67}, "repeats": [{"method": "r²SCAN in VASP 6.6.1, with its usual PAW potentials (In_d, Ga_d, Zn, O and H), at 600 eV and at the same k-point and structures. Where a filled level lies within 0.5 eV of the conduction edge, the lower of a singlet and a triplet is taken. A charged cell's PBEsol start warns of BRMIX, as it begins from neutral atoms. The gases, the alignment, the gap and the edge are VASP's own, the last two from a run at Γ alone.", "cell's_gap_eV": 1.21, "formation_energy_by_charge_eV": {"+2": 3.28, "0": 3.51}, "level_(+2/0)_from_the_conduction_edge_eV": 0.12}], "notes": ["In HSE06 and relaxed HSE06, the other charge is the stable one after that hop."], "note_on_the_runs": "A run of rough relaxations has up to four, with the time of all and the steps of the longest.", "run_times": ["rough r²SCAN relaxations of a search, in our DFT code, 42 runs (167 to 168 atoms): 43 to 851 s each on 8 vCPUs (AMD EPYC).", "relaxations with a learned potential, and not DFT, 2 runs (167 atoms): 6 to 8 s each on one shared H100.", "r²SCAN relaxation and single point, in our DFT code, 5 runs (167 to 168 atoms): 173 to 382 s each on 8 vCPUs (AMD EPYC).", "single points in HSE06, DD-PBE0, HISS, with the search for lower states, in our DFT code (167 atoms): 46 s on one H100.", "HSE06 relaxation and single point, in our DFT code, 4 runs (167 to 168 atoms): 20 to 47 s each on one H200.", "rough r²SCAN relaxations of a search, in our DFT code, 3 runs (167 atoms): 195 to 672 s each on 4 vCPUs (AMD EPYC, Intel Xeon).", "single points in HSE06, DD-PBE0, HISS, with the search for lower states, in our DFT code, 3 runs (167 to 168 atoms): 36 to 116 s each on one H200.", "the molecule O₂ in each method, in our DFT code (2 atoms): 231 s on 8 vCPUs (AMD EPYC).", "r²SCAN force constants by finite differences, in our DFT code (168 atoms): 259 s on 8 vCPUs (AMD EPYC).", "r²SCAN relaxation and single point, in our DFT code (168 atoms): 13 s on one H200.", "single points in r²SCAN, HSE06, DD-PBE0, HISS, with the search for lower states, in our DFT code (168 atoms): 134 s on one H200.", "single points in HSE06, with the search for lower states, in our DFT code (168 atoms): 43 s on one H200."]}